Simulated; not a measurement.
{"formula": "MgSiAsP", "space_group": "I2_12_12_1", "property": "electronic permittivity and Born charges", "method": {"name": "HSE06 perturbation theory, with the ions held, on the structure from r²SCAN", "program": "dft", "known_error": "In our tests of HSE06 on 19 crystals without moments, the electronic permittivity was typically 2% from the measured one, and at worst 35% too low."}, "notes": ["The indices and the reflectance, at normal incidence, hold well below the gap and above the vibrations, and the polarisability is by Clausius and Mossotti's relation. A single permittivity is a mean over directions, and the single index and the reflectance follow from the mean electronic permittivity. The principal indices are listed lowest first, and the birefringence is their spread.", "Tensors have x along a and y in the plane of a and b, and a Born tensor is that of the atom at its site's listed position, with a row for each direction of the field.", "The structure's stability wasn't tested in HSE06.", "The remaining notes are on the crystal's structure and ground state.", "The gap in r²SCAN is typically 20 to 30% too narrow, by our tests."], "values": {"electronic_permittivity": 7.96, "refractive_index": 2.82, "principal_refractive_indices": [2.8, 2.804, 2.857], "birefringence": 0.057, "reflectance_below_the_gap": 0.227, "electronic_polarisability_Å3_per_formula_unit": 14.7, "electronic_permittivity_tensor": [[7.84, 0, 0], [0, 7.86, 0], [0, 0, 8.16]], "born_charges_e": [{"site": "Mg", "mean": 1.96, "tensor": [[2.07, -0.17, 0], [0.19, 2.12, 0], [0, 0, 1.68]]}, {"site": "Si", "mean": 2.16, "tensor": [[2.09, 0.54, 0], [-0.39, 2.1, 0], [0, 0, 2.3]]}, {"site": "As", "mean": -1.89, "tensor": [[-1.79, 0, 0], [0, -2.01, -0.07], [0, 0.05, -1.87]]}, {"site": "P", "mean": -2.23, "tensor": [[-2.37, 0, -0.2], [0, -2.22, 0], [-0.13, 0, -2.11]]}]}, "structure": {"cell": {"a": 5.78, "b": 5.853, "c": 10.44}, "sites": [["Mg", "4c", 0, 0.25, 0.1172], ["Si", "4c", 0, 0.25, 0.621], ["As", "4a", 0.2838, 0, 0.25], ["P", "4b", 0.25, 0.5452, 0]], "relaxed_in": "r²SCAN", "starting_structure": "a calculated one, made by putting other elements into a structure from the Materials Project or the Crystallography Open Database and relaxing it with the learned potential PET-OMat"}, "ground_state": {"method": "r²SCAN", "program": "dft", "energy_above_hull_meV_per_atom": 5, "magnetic_order": "none"}, "run_times": {"this_property": ["HSE06 single point (8 atoms, 3×3×3 k-mesh): 8 s on 16 vCPUs (AMD EPYC).", "HSE06 DFPT permittivity and Born charges with their ground state (8 atoms, 3×3×3 k-mesh, 4×4×4 k-mesh for the field's response in a reduced basis, 8×8×8 k-mesh for the sum of the electric susceptibility, 2×2×2 k-mesh for the exact exchange in that response): 8.3 min on 32 vCPUs (AMD EPYC).", "Together these used 4.5 vCPU-hours."]}}